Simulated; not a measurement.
{"formula": "Ba3P3O10Cl", "space_group": "Pca2_1", "property": "effective masses", "method": {"name": "r²SCAN without spin–orbit coupling or phonons, as the bare bands' conductivity masses, averaged over each edge's carriers at 300 K", "program": "The DFT code and BoltzTraP2 26.3.1", "known_error": "We have no test on bands as narrow as its holes', whose masses depend strongly on the functional, and whose real carriers often hop as small polarons, while in our tests the electrons' masses of 12 semiconductors were 8% off HSE06's."}, "notes": ["A carrier's mass is the harmonic mean over directions.", "The distance to the next band is the least at one k-point, among the states within 0.1 eV of the edge.", "A density-of-states mass gives the effective density of states at 300 K, and can lie under the conductivity mass where a band isn't parabolic.", "The remaining notes are on the crystal's structure and ground state.", "The gap in r²SCAN is typically 20 to 30% too narrow, by our tests."], "values": {"electron_mass_mₑ": 0.51, "electron_masses_by_direction_mₑ": {"along a": 0.48, "along c": 0.51, "along b": 0.53}, "electron_density_of_states_mass_mₑ": 0.5, "effective_density_of_conduction_states_at_300_K_per_cm3": 8.9e+18, "conduction_bottom_at": "Γ", "distance_to_the_next_conduction_band_eV": 0.44, "hole_mass_mₑ": 5.7, "hole_masses_by_direction_mₑ": {"along b": 3.2, "along c": 7.8, "along a": 12}, "hole_density_of_states_mass_mₑ": 4.3, "effective_density_of_valence_states_at_300_K_per_cm3": 2.2e+20, "valence_top_at": "Γ", "distance_to_the_next_valence_band_eV": 0.0}, "structure": {"cell": {"a": 14.265, "b": 5.607, "c": 14.203}, "sites": [["Ba", "4a", 0.0582, 0.0126, 0], ["Ba", "4a", 0.1838, 0.5013, 0.4265], ["Ba", "4a", 0.2027, 0.9981, 0.7127], ["P", "4a", 0.0327, 0.4997, 0.6537], ["P", "4a", 0.0833, 0.5132, 0.8605], ["P", "4a", 0.1789, 0.4904, 0.1306], ["O", "4a", 0.0085, 0.5159, 0.9361], ["O", "4a", 0.0243, 0.5377, 0.7637], ["O", "4a", 0.0484, 0.2415, 0.6315], ["O", "4a", 0.0686, 0.4099, 0.1247], ["O", "4a", 0.0988, 0.6769, 0.6103], ["O", "4a", 0.1381, 0.2809, 0.8577], ["O", "4a", 0.1469, 0.731, 0.8652], ["O", "4a", 0.1864, 0.7347, 0.0854], ["O", "4a", 0.2096, 0.4855, 0.2322], ["O", "4a", 0.2219, 0.2904, 0.072], ["Cl", "4a", 0.1204, 0.9979, 0.3605]], "relaxed_in": "r²SCAN", "starting_structure": "a measured one from the Crystallography Open Database"}, "ground_state": {"method": "r²SCAN", "program": "dft", "energy_above_hull_meV_per_atom": 0, "magnetic_order": "none"}, "run_times": {"this_property": ["r²SCAN single point with band energies, 6 runs (68 atoms, 8 k-points): from 47 s (bands at 19 k-points) to 9.6 min (bands at 320 k-points) on 16 vCPUs (AMD EPYC), summing to 27 min.", "BoltzTraP2, band interpolation and Boltzmann transport (68 atoms, 14 bands, 221 irreducible k-points): 5 s on 4 vCPUs (AMD EPYC).", "Together these used 7.1 vCPU-hours."]}}